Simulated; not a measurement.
{"material": "amorphous Si₉₂B₈ oxynitride with 7% N", "family": "silicate glasses and oxynitrides", "design": {"base": "Si", "second": "B", "second_percent": 8, "third": null, "third_percent": 0, "fourth": null, "fourth_percent": 0, "nitrogen": 7}, "nominal_atomic_percent": {"B": 2.76, "N": 4.58, "O": 60.86, "Si": 31.79}, "method": "One cell of this glass, which learned potentials quenched from the melt and DFT then relaxed. One cell's values scatter about the glass's. Springs kept the hot anions from pairing. So fast a quench leaves more disorder than a real glass has, and the composition may really crystallise or unmix. VASP then calculated the cells in r²SCAN+rVV10 at one k-point, without spin. A cell counts as relaxed if no force is over 0.15 eV/Å. A learned potential proposes how the ions follow a strain or a field, and directions in which it slides are pinned. That can leave one cell's modulus a fifth too high. The moduli are Voigt's averages, an upper bound. Neighbours are counted within 1.32 times the cation's usual distance to its three nearest anions, and their means are over the cations. The mean bond length averages each kind of bond's median. The formation energy is from the elements' crystals and molecules, whose runs had their own cutoff and k-meshes, with no correction. The electrons' responses are plain r²SCAN's. The spectrum is of independent electrons on a finer mesh, with the empty bands raised by HSE06's shift. Tauc's line is fitted where α is 30,000 to 200,000 per cm, and no gap is given where it ends well below the cells' lowest transitions. The index is at 633 nm, from ε∞ in a finite field, with that spectrum's dispersion.", "check_against_measurements": {"summary": "Against measurements on dense films and bulk glasses of oxides and oxynitrides, this method's mean error, and its root-mean-square error in a change, were: density 1% low and 5% (45 cases); Young's modulus 18% low and 21% (29 cases); index 1% high and 3% (34 cases); dielectric constant κ 3% low and 37% (76 cases); Tauc gap 13% low and 23% (31 cases, and 1 with no value). Over amorphous materials of all sorts, they were 1% high and 2% for 50 bond lengths, and 1% high and 13% for 53 coordination numbers. No formation energy or thermal conductivity was compared.", "properties": {"density": {"bar": "met", "least_change_taken_as_resolved": "12%"}, "Young's modulus": {"bar": "missed, with an error in a change of 21% (23% among films), against a bar of 11% and 64% for predicting no change", "least_change_taken_as_resolved": "26%"}, "refractive index": {"bar": "missed, with an error in a change of 4.1% among films, against a bar of 3.5% and 19% for predicting no change", "least_change_taken_as_resolved": "7%"}, "dielectric constant κ": {"bar": "missed, with an error in a change of 37% (45% among films), against a bar of 15% and 90% for predicting no change", "least_change_taken_as_resolved": "57%"}, "Tauc gap": {"bar": "missed, with an error in a change of 23%, against a bar of 9% and 39% for predicting no change", "least_change_taken_as_resolved": "26%"}, "mean bond length": {"bar": "missed, with an error in a change of 2.7% among films, against a bar of 2% and 22% for predicting no change", "least_change_taken_as_resolved": "4%"}, "mean coordination number": {"bar": "missed, with an error in a change of 13% (15% among films), against a bar of 10% and 69% for predicting no change", "least_change_taken_as_resolved": "17%"}}}, "atoms_in_the_cell": {"B": 3, "N": 5, "O": 61, "Si": 32}, "density_g_per_cm3": 2.172, "youngs_modulus_gpa": 68.803, "mean_coordination": 3.914, "mean_bond_length_angstrom": 1.619, "formation_energy_ev_per_atom": -2.755, "static_dielectric_constant": 3.723, "refractive_index": 1.479, "tauc_gap_ev": 7.45, "bulk_modulus_gpa": 37.681, "shear_modulus_gpa": 28.771, "electronic_dielectric_constant": 2.162, "hse06_gap_between_levels_at_gamma_ev": 6.491, "failures": [], "structure_from_the_learned_potential": {"cubic_cell_side_angstrom": 11.507, "positions_angstrom": {"B": [[3.697, 7.619, 7.622], [10.466, 9.089, 6.933], [2.989, 4.855, 10.577]], "N": [[8.104, 1.889, 2.4], [2.065, 0.864, 11.344], [0.526, 7.382, 0.928], [2.932, 3.477, 10.198], [8.966, 2.046, 9.746]], "O": [[4.489, 11.436, 4.33], [7.655, 2.299, 7.409], [11.375, 5.929, 3.295], [10.373, 9.46, 5.629], [2.646, 1.926, 8.284], [4.668, 6.736, 7.196], [3.068, 1.658, 5.748], [7.772, 8.533, 0.428], [1.076, 9.585, 10.827], [10.95, 7.627, 9.852], [3.225, 7.692, 0.023], [11.1, 11.01, 3.701], [11.308, 4.774, 5.764], [0.815, 0.53, 7.168], [9.405, 6.826, 1.709], [2.149, 5.134, 4.385], [6.396, 5.458, 8.85], [0.115, 11.177, 1.09], [9.84, 1.238, 0.419], [2.023, 2.922, 1.117], [10.457, 5.619, 8.289], [8.522, 10.76, 1.561], [7.191, 5.939, 4.469], [7.089, 0.936, 0.063], [10.217, 9.156, 0.312], [5.656, 0.894, 6.541], [10.922, 8.462, 3.216], [2.89, 8.282, 6.748], [10.159, 3.19, 7.482], [10.856, 1.854, 2.672], [9.759, 3.558, 0.704], [5.769, 7.565, 10.23], [1.721, 0.765, 2.724], [5.22, 2.294, 8.776], [1.388, 9.47, 4.818], [11.063, 9.856, 7.893], [8.766, 5.167, 6.406], [4.086, 5.612, 10.273], [8.604, 10.678, 10.43], [6.142, 4.628, 6.429], [4.746, 5.61, 3.544], [4.054, 1.217, 1.895], [9.803, 0.63, 7.705], [2.691, 6.154, 2.07], [6.199, 11.415, 2.364], [0.027, 0.149, 9.747], [0.165, 2.818, 10.515], [3.151, 7.567, 4.23], [6.936, 0.409, 8.947], [5.732, 2.121, 3.686], [7.607, 6.004, 11.31], [6.721, 4.257, 2.5], [3.381, 11.146, 6.93], [0.879, 7.084, 5.516], [9.944, 7.908, 7.317], [8.357, 7.174, 9.181], [3.493, 7.866, 8.947], [6.712, 6.857, 2.099], [7.788, 3.395, 4.715], [1.921, 5.425, 11.214], [4.025, 4.333, 7.885]], "Si": [[10.117, 2.52, 10.926], [2.125, 8.128, 5.347], [7.027, 6.549, 9.883], [9.622, 2.248, 1.712], [11.328, 9.556, 4.338], [7.928, 7.032, 1.035], [0.638, 5.683, 4.721], [0.151, 0.428, 2.53], [2.349, 0.936, 7.054], [7.098, 2.912, 3.329], [4.258, 0.495, 5.82], [11.478, 8.425, 11.165], [4.175, 7.249, 10.281], [5.31, 5.299, 7.635], [6.32, 1.484, 7.898], [10.209, 4.717, 6.963], [9.141, 2.08, 8.038], [2.522, 1.395, 1.469], [8.766, 9.798, 0.28], [0.836, 11.184, 11.118], [3.754, 3.002, 8.772], [7.484, 4.766, 5.546], [3.216, 6.082, 3.575], [7.479, 0.487, 1.584], [7.935, 0.648, 10.21], [5.059, 0.781, 3.076], [2.085, 6.709, 0.709], [9.917, 7.096, 8.718], [11.19, 11.435, 8.166], [1.713, 2.57, 11.024], [6.307, 5.698, 3.134], [10.913, 7.136, 2.278]]}}, "structure_relaxed_by_dft": {"cubic_cell_side_angstrom": 11.476, "positions_angstrom": {"B": [[3.692, 7.618, 7.6], [10.433, 9.043, 6.92], [2.971, 4.853, 10.525]], "N": [[8.086, 1.881, 2.397], [2.053, 0.879, 11.32], [0.534, 7.368, 0.942], [2.919, 3.475, 10.16], [8.926, 2.053, 9.713]], "O": [[4.446, 11.397, 4.303], [7.628, 2.295, 7.37], [11.352, 5.914, 3.291], [10.34, 9.431, 5.62], [2.634, 1.891, 8.275], [4.654, 6.719, 7.187], [3.044, 1.664, 5.738], [7.757, 8.502, 0.415], [1.092, 9.562, 10.801], [10.946, 7.595, 9.829], [3.225, 7.675, 0.037], [11.049, 11.003, 3.7], [11.282, 4.752, 5.752], [0.788, 0.522, 7.14], [9.379, 6.794, 1.711], [2.156, 5.107, 4.389], [6.379, 5.42, 8.825], [0.116, 11.152, 1.096], [9.815, 1.242, 0.413], [2.004, 2.943, 1.118], [10.458, 5.575, 8.29], [8.506, 10.73, 1.559], [7.199, 5.931, 4.464], [7.059, 0.931, 0.06], [10.198, 9.133, 0.309], [5.627, 0.882, 6.512], [10.881, 8.451, 3.204], [2.895, 8.279, 6.714], [10.15, 3.155, 7.455], [10.839, 1.88, 2.657], [9.726, 3.569, 0.695], [5.767, 7.541, 10.201], [1.724, 0.776, 2.731], [5.207, 2.294, 8.741], [1.38, 9.461, 4.791], [11.021, 9.81, 7.889], [8.743, 5.145, 6.426], [4.07, 5.61, 10.218], [8.585, 10.651, 10.393], [6.118, 4.607, 6.402], [4.747, 5.587, 3.561], [4.047, 1.25, 1.884], [9.747, 0.603, 7.689], [2.705, 6.095, 2.054], [6.175, 11.382, 2.355], [0.017, 0.151, 9.723], [0.158, 2.823, 10.468], [3.128, 7.549, 4.192], [6.913, 0.402, 8.91], [5.72, 2.111, 3.693], [7.581, 5.963, 11.289], [6.718, 4.248, 2.497], [3.351, 11.098, 6.896], [0.883, 7.069, 5.506], [9.925, 7.853, 7.297], [8.353, 7.132, 9.17], [3.488, 7.885, 8.924], [6.688, 6.847, 2.097], [7.79, 3.386, 4.709], [1.899, 5.424, 11.158], [3.991, 4.314, 7.842]], "Si": [[10.08, 2.527, 10.885], [2.12, 8.122, 5.322], [7.013, 6.511, 9.858], [9.595, 2.257, 1.705], [11.283, 9.544, 4.324], [7.906, 7.007, 1.034], [0.647, 5.663, 4.716], [0.151, 0.445, 2.533], [2.323, 0.922, 7.033], [7.087, 2.901, 3.33], [4.228, 0.489, 5.793], [11.462, 8.403, 11.14], [4.167, 7.247, 10.252], [5.286, 5.276, 7.609], [6.298, 1.477, 7.861], [10.194, 4.688, 6.957], [9.11, 2.066, 8.006], [2.511, 1.417, 1.472], [8.748, 9.771, 0.275], [0.835, 11.16, 11.089], [3.733, 2.987, 8.741], [7.474, 4.752, 5.543], [3.216, 6.051, 3.565], [7.458, 0.484, 1.581], [7.907, 0.651, 10.176], [5.036, 0.784, 3.064], [2.083, 6.682, 0.713], [9.91, 7.053, 8.705], [11.141, 11.389, 8.147], [1.7, 2.58, 10.99], [6.302, 5.688, 3.137], [10.886, 7.119, 2.275]]}}, "run_times": ["melt and quench on the learned potential PET-MAD-S 1.6 (with VASP's single points, to correct its pressure), 6 runs (99 to 101 atoms): 9,198 to 9,739 s each on 4 vCPUs (AMD EPYC).", "r²SCAN+rVV10 relaxation in VASP, 6 runs (99 to 101 atoms): 228 to 748 s each on 16 vCPUs (AMD EPYC, Intel Xeon).", "r²SCAN response to a field in VASP, 4 runs (99 to 101 atoms): 1,041 to 1,917 s each on 16 vCPUs (AMD EPYC).", "r²SCAN response to a field in VASP (again, by damped steps, as the Born charges had missed their sum rule), 2 runs (101 atoms): 858 to 2,435 s each on 16 vCPUs (AMD EPYC, Intel Xeon).", "r²SCAN+rVV10 force constants in VASP, 4 runs (99 to 101 atoms): 668 to 848 s each on 16 vCPUs (AMD EPYC).", "r²SCAN+rVV10 elastic constants in VASP, 6 runs (99 to 101 atoms): 670 to 1,989 s each on 16 vCPUs (AMD EPYC, Intel Xeon).", "HSE06 levels in VASP, 4 runs (99 to 101 atoms): 126 to 182 s each on 16 vCPUs (AMD EPYC).", "r²SCAN optical spectrum in VASP, 4 runs (99 to 101 atoms): 372 to 577 s each on 16 vCPUs (AMD EPYC, Intel Xeon)."]}